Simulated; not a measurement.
{"formula": "ZnInAsTe", "space_group": "R3m", "property": "core-level binding energy in X-ray photoemission", "of": {"line": "Zn 2p3/2"}, "method": {"name": "HSE06 without the valence electrons' spin–orbit coupling, with a core electron taken out of one atom in a supercell of 48 atoms, and the valence electrons relaxed (ΔSCF)", "program": "dft", "known_error": "In our tests without moments, this calculation in HSE06 put 15 measured lines of elements past Ti too low by 0.4 to 2.8 eV, so only differences between one element's crystals should be set against measurements."}, "notes": ["The hole leaves the supercell charged. The DFT code adds 0.18 eV for its periodic images, with the electrons' permittivity of 10.0 to 10.3 that it gives in r²SCAN.", "Counted from the valence band's top, an energy tells as much of that top as of the atom's charge, and a spectrum that is counted from the Fermi level would lie higher.", "If the valence band's top is mainly of the p states of Te, spin–orbit coupling would raise it, and the energy with it, by tenths of an eV.", "The energies are the calculation's own, with no measured line to set their scale. In the supercell, the DFT code's search for a lower state of the electrons was off. Satellites, vibrations and surfaces are left out.", "The remaining notes are on the crystal's structure and ground state.", "Without spin–orbit coupling, a narrow gap in r²SCAN+rVV10 of a compound of Sb, Te, Hg or Tl can be too wide as well as too narrow.", "With spin–orbit coupling a gap in r²SCAN+rVV10 is usually too narrow, so it needn't be nearer the real one than the gap without."], "values": {"binding_energy_from_the_valence_band_top_eV": 1018.69, "counted_from": "the valence band's top"}, "structure": {"cell": {"a": 4.303, "c": 21.095}, "sites": [["Zn", "3a", 0, 0, 0], ["In", "3a", 0, 0, 0.4875], ["As", "3a", 0, 0, 0.1149], ["Te", "3a", 0, 0, 0.6227]], "relaxed_in": "r²SCAN+rVV10", "starting_structure": "a calculated one, made by putting other elements into a structure from the Materials Project or the Crystallography Open Database and relaxing it with the learned potential PET-OMat"}, "ground_state": {"method": "r²SCAN+rVV10", "program": "dft", "energy_above_hull_meV_per_atom": 10, "magnetic_order": "none"}, "notes_on_the_results": {"notes": ["The same calculation in plain r²SCAN gives 1024.20 eV. Part of that difference is the core's own, and alike in all of the element's crystals."]}, "run_times": {"this_property": ["HSE06 single point (4 atoms, 96 k-points): 12 s on 16 vCPUs (AMD EPYC).", "r²SCAN DFPT permittivity and Born charges with their ground state (4 atoms, 256 k-points, 256-point k-mesh for the density and further k-points of its own for the field's response): 95 s on 4 vCPUs (AMD EPYC).", "pydefect, image-charge correction: 2 s on 4 vCPUs (Intel Xeon).", "HSE06 ΔSCF core-level binding energy from a ground state and a spin-polarised core-hole run (48 atoms, 8 k-points): 1.7 h on 32 vCPUs (Intel Xeon).", "r²SCAN+rVV10 single point (4 atoms, 96 k-points): 11 s on 4 vCPUs (AMD EPYC).", "r²SCAN single point (4 atoms, 96 k-points): 9 s on 4 vCPUs (AMD EPYC).", "r²SCAN ΔSCF core-level binding energy from a ground state and a spin-polarised core-hole run (48 atoms, 8 k-points): 90 s on 16 vCPUs (AMD EPYC).", "Together these used 55 vCPU-hours."]}}